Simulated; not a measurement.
{"material": "amorphous Al₄₀Hf₃₇Si₂₃ oxide", "family": "amorphous high-κ oxides", "design": {"base": "Al", "second": "Hf", "second_percent": 37, "third": "Si", "third_percent": 23, "fourth": null, "fourth_percent": 0, "nitrogen": 0}, "nominal_atomic_percent": {"Al": 14.29, "Hf": 13.21, "O": 64.29, "Si": 8.21}, "method": "One cell of this glass, which learned potentials quenched from the melt and DFT then relaxed. One cell's values scatter about the glass's. Springs kept the hot anions from pairing. So fast a quench leaves more disorder than a real glass has, and the composition may really crystallise or unmix. VASP then calculated the cells in r²SCAN+rVV10 at one k-point, without spin. A cell counts as relaxed if no force is over 0.15 eV/Å. A learned potential proposes how the ions follow a strain or a field, and directions in which it slides are pinned. That can leave one cell's modulus a fifth too high. The moduli are Voigt's averages, an upper bound. Neighbours are counted within 1.32 times the cation's usual distance to its three nearest anions, and their means are over the cations. The mean bond length averages each kind of bond's median. The formation energy is from the elements' crystals and molecules, whose runs had their own cutoff and k-meshes, with no correction. The electrons' responses are plain r²SCAN's. The spectrum is of independent electrons on a finer mesh, with the empty bands raised by HSE06's shift. Tauc's line is fitted where α is 30,000 to 200,000 per cm, and no gap is given where it ends well below the cells' lowest transitions. The index is at 633 nm, from ε∞ in a finite field, with that spectrum's dispersion.", "check_against_measurements": {"summary": "Against measurements on dense films and bulk glasses of oxides and oxynitrides, this method's mean error, and its root-mean-square error in a change, were: density 1% low and 5% (45 cases); Young's modulus 18% low and 21% (29 cases); index 1% high and 3% (34 cases); dielectric constant κ 3% low and 37% (76 cases); Tauc gap 13% low and 23% (31 cases, and 1 with no value). Over amorphous materials of all sorts, they were 1% high and 2% for 50 bond lengths, and 1% high and 13% for 53 coordination numbers. No formation energy or thermal conductivity was compared.", "properties": {"density": {"bar": "met", "least_change_taken_as_resolved": "12%"}, "Young's modulus": {"bar": "missed, with an error in a change of 21% (23% among films), against a bar of 11% and 64% for predicting no change", "least_change_taken_as_resolved": "26%"}, "refractive index": {"bar": "missed, with an error in a change of 4.1% among films, against a bar of 3.5% and 19% for predicting no change", "least_change_taken_as_resolved": "7%"}, "dielectric constant κ": {"bar": "missed, with an error in a change of 37% (45% among films), against a bar of 15% and 90% for predicting no change", "least_change_taken_as_resolved": "57%"}, "Tauc gap": {"bar": "missed, with an error in a change of 23%, against a bar of 9% and 39% for predicting no change", "least_change_taken_as_resolved": "26%"}, "mean bond length": {"bar": "missed, with an error in a change of 2.7% among films, against a bar of 2% and 22% for predicting no change", "least_change_taken_as_resolved": "4%"}, "mean coordination number": {"bar": "missed, with an error in a change of 13% (15% among films), against a bar of 10% and 69% for predicting no change", "least_change_taken_as_resolved": "17%"}}}, "atoms_in_the_cell": {"Al": 14, "Hf": 13, "O": 63, "Si": 8}, "density_g_per_cm3": 5.442, "youngs_modulus_gpa": 117.271, "mean_coordination": 4.943, "mean_bond_length_angstrom": 1.903, "formation_energy_ev_per_atom": -3.329, "static_dielectric_constant": 10.0, "refractive_index": 1.79, "tauc_gap_ev": 5.608, "bulk_modulus_gpa": 102.882, "shear_modulus_gpa": 44.759, "electronic_dielectric_constant": 3.139, "hse06_gap_between_levels_at_gamma_ev": 5.394, "failures": [], "structure_from_the_learned_potential": {"cubic_cell_side_angstrom": 10.647, "positions_angstrom": {"Al": [[3.732, 4.301, 4.465], [6.613, 2.39, 3.055], [0.359, 5.626, 3.632], [7.806, 10.175, 2.873], [5.181, 0.597, 6.886], [2.843, 8.533, 10.484], [2.639, 2.016, 7.559], [9.669, 1.798, 2.047], [2.404, 6.302, 2.189], [7.832, 0.199, 8.54], [5.188, 4.709, 2.148], [0.856, 4.049, 0.655], [6.725, 7.592, 2.294], [2.267, 5.906, 8.68]], "Hf": [[3.496, 2.165, 2.491], [8.666, 5.128, 8.004], [1.751, 1.24, 10.426], [9.648, 9.708, 5.777], [6.348, 6.069, 9.89], [8.313, 2.116, 6.174], [4.461, 10.057, 2.108], [3.857, 3.999, 10.181], [5.468, 4.148, 7.416], [1.286, 1.366, 4.86], [2.359, 9.421, 7.673], [8.489, 4.961, 1.403], [1.775, 9.008, 3.367]], "O": [[6.784, 5.817, 7.901], [4.591, 10.063, 8.199], [6.961, 0.855, 7.122], [4.501, 2.284, 7.042], [2.06, 5.106, 10.303], [3.075, 2.346, 9.266], [4.879, 5.682, 0.576], [1.6, 2.967, 6.491], [0.271, 3.11, 9.898], [5.884, 7.859, 9.214], [8.858, 9.516, 1.663], [0.937, 1.298, 8.44], [10.101, 1.069, 6.069], [9.411, 6.97, 8.384], [4.491, 9.237, 0.124], [10.472, 0.752, 0.718], [0.419, 8.917, 7.51], [5.743, 4.006, 9.412], [5.052, 3.395, 3.539], [5.925, 6.216, 3.197], [0.933, 5.283, 1.96], [2.106, 9.967, 9.725], [1.469, 7.02, 3.609], [0.745, 9.895, 4.776], [9.74, 7.69, 5.263], [5.561, 7.653, 5.388], [5.334, 1.058, 2.718], [2.6, 7.61, 8.993], [3.287, 0.656, 1.001], [2.626, 2.841, 4.168], [9.297, 5.937, 3.185], [8.271, 10.332, 4.581], [8.692, 9.473, 7.753], [7.389, 3.625, 7.113], [7.399, 6.71, 0.951], [2.812, 7.803, 1.415], [7.968, 1.295, 2.323], [9.77, 3.38, 7.519], [3.549, 5.198, 2.872], [3.154, 8.458, 6.133], [2.0, 2.808, 1.166], [6.302, 9.295, 2.194], [1.017, 5.399, 7.578], [6.72, 10.336, 9.732], [7.645, 6.029, 5.242], [10.05, 9.037, 10.02], [5.212, 5.011, 5.496], [2.692, 5.151, 5.563], [9.821, 3.495, 1.472], [8.977, 1.418, 8.897], [7.837, 8.01, 3.535], [5.068, 10.257, 5.466], [4.621, 3.226, 1.163], [0.781, 9.25, 1.696], [6.975, 3.971, 2.02], [3.898, 8.725, 3.641], [3.774, 5.054, 8.295], [0.16, 4.729, 5.094], [8.323, 4.963, 9.977], [7.494, 2.592, 4.556], [0.053, 1.717, 3.433], [2.559, 0.496, 6.63], [2.67, 0.317, 3.398]], "Si": [[4.439, 8.809, 5.223], [5.467, 9.384, 9.449], [1.345, 4.588, 6.206], [6.063, 6.227, 4.868], [9.821, 8.505, 8.508], [10.164, 9.757, 0.838], [8.671, 6.95, 4.365], [10.301, 2.301, 8.638]]}}, "structure_relaxed_by_dft": {"cubic_cell_side_angstrom": 10.625, "positions_angstrom": {"Al": [[3.724, 4.288, 4.462], [6.601, 2.383, 3.031], [0.355, 5.611, 3.619], [7.78, 10.153, 2.876], [5.16, 0.595, 6.861], [2.826, 8.526, 10.467], [2.637, 2.011, 7.546], [9.645, 1.788, 2.035], [2.404, 6.292, 2.181], [7.803, 0.218, 8.517], [5.186, 4.698, 2.149], [0.85, 4.047, 0.646], [6.71, 7.574, 2.289], [2.264, 5.908, 8.657]], "Hf": [[3.489, 2.162, 2.49], [8.639, 5.11, 7.968], [1.745, 1.247, 10.405], [9.62, 9.687, 5.773], [6.341, 6.056, 9.87], [8.295, 2.11, 6.143], [4.447, 10.031, 2.098], [3.844, 3.989, 10.173], [5.452, 4.139, 7.403], [1.287, 1.354, 4.861], [2.343, 9.413, 7.66], [8.481, 4.952, 1.394], [1.785, 8.984, 3.386]], "O": [[6.757, 5.803, 7.877], [4.566, 10.04, 8.173], [6.934, 0.86, 7.095], [4.487, 2.279, 7.019], [2.046, 5.106, 10.272], [3.089, 2.329, 9.246], [4.872, 5.675, 0.582], [1.596, 2.968, 6.49], [0.293, 3.092, 9.866], [5.887, 7.854, 9.199], [8.859, 9.481, 1.697], [0.95, 1.285, 8.409], [10.089, 1.063, 6.074], [9.371, 6.958, 8.367], [4.471, 9.233, 0.114], [10.451, 0.746, 0.715], [0.403, 8.905, 7.497], [5.725, 3.993, 9.397], [5.044, 3.378, 3.539], [5.914, 6.199, 3.194], [0.925, 5.283, 1.945], [2.089, 9.954, 9.705], [1.474, 6.994, 3.609], [0.739, 9.868, 4.781], [9.731, 7.676, 5.255], [5.555, 7.627, 5.407], [5.331, 1.052, 2.705], [2.596, 7.612, 8.968], [3.268, 0.659, 1.011], [2.624, 2.827, 4.175], [9.277, 5.932, 3.169], [8.234, 10.326, 4.587], [8.656, 9.462, 7.742], [7.369, 3.607, 7.097], [7.393, 6.693, 0.953], [2.816, 7.788, 1.413], [7.948, 1.287, 2.303], [9.755, 3.375, 7.482], [3.54, 5.175, 2.865], [3.122, 8.442, 6.106], [2.012, 2.824, 1.156], [6.292, 9.274, 2.175], [1.005, 5.398, 7.565], [6.692, 10.349, 9.715], [7.639, 5.999, 5.243], [10.028, 8.998, 10.016], [5.198, 4.989, 5.484], [2.685, 5.145, 5.554], [9.809, 3.482, 1.462], [8.962, 1.419, 8.873], [7.8, 7.993, 3.552], [5.057, 10.227, 5.444], [4.625, 3.214, 1.165], [0.803, 9.227, 1.697], [6.963, 3.965, 2.01], [3.904, 8.682, 3.631], [3.773, 5.061, 8.286], [0.148, 4.705, 5.077], [8.303, 4.953, 9.946], [7.505, 2.612, 4.517], [0.057, 1.694, 3.414], [2.563, 0.5, 6.601], [2.677, 0.3, 3.403]], "Si": [[4.428, 8.776, 5.213], [5.453, 9.379, 9.429], [1.334, 4.581, 6.195], [6.055, 6.206, 4.865], [9.783, 8.492, 8.495], [10.153, 9.728, 0.85], [8.656, 6.933, 4.362], [10.287, 2.293, 8.598]]}}, "run_times": ["melt and quench on the learned potential PET-MAD-S 1.6 (with VASP's single points, to correct its pressure), 6 runs (98 atoms): 4,872 to 12,192 s each on 4 vCPUs (AMD EPYC).", "r²SCAN+rVV10 relaxation in VASP, 6 runs (98 atoms): 278 to 568 s each on 16 vCPUs (AMD EPYC, Intel Xeon).", "r²SCAN response to a field in VASP, 4 runs (98 atoms): 1,222 to 1,753 s each on 16 vCPUs (AMD EPYC).", "r²SCAN+rVV10 force constants in VASP, 4 runs (98 atoms): 407 to 749 s each on 16 vCPUs (AMD EPYC, Intel Xeon).", "r²SCAN+rVV10 elastic constants in VASP, 6 runs (98 atoms): 652 to 1,143 s each on 16 vCPUs (AMD EPYC, Intel Xeon).", "HSE06 levels in VASP, 4 runs (98 atoms): 112 to 198 s each on 16 vCPUs (AMD EPYC, Intel Xeon).", "r²SCAN optical spectrum in VASP, 4 runs (98 atoms): 483 to 687 s each on 16 vCPUs (AMD EPYC)."]}